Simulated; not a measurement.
{"material": "amorphous Ge₁₅P₁₂Se₇₃", "nominal_atomic_percent": {"Ge": 15.0, "P": 12.0, "Se": 73.0}, "how_its_cells_were_made": "A learned potential (a NEP) cooled 6 melts of about 100 atoms (starting temperature 1200 K) at 0.7 K/ps, under 0.3 GPa, and another, PET-MAD, annealed them. VASP, in r²SCAN+rVV10 without spin, then relaxed each glass's atoms and volume at 0 K. The melts were cooled under a load, which was chosen to bring six trial glasses near their measured densities. So fast a quench leaves more disorder than a real glass has, and the composition may really crystallise or unmix.", "cell": "Number 2 of 6. One cell's values scatter about the glass's.", "atoms_in_the_cell": {"Ge": 15, "P": 12, "Se": 73}, "structure": {"method": "A learned potential's quench, last relaxed in r²SCAN+rVV10 by our DFT code.", "cubic_cell_side_angstrom": 14.503, "positions_angstrom": {"Ge": [[4.79, 12.66, 3.53], [10.29, 11.8, 1.7], [1.34, 12.44, 9.08], [11.65, 8.84, 9.85], [12.31, 5.99, 5.22], [3.24, 12.14, 6.64], [12.45, 3.36, 10.93], [11.42, 3.99, 2.26], [3.19, 3.95, 13.57], [4.56, 4.84, 1.76], [2.48, 9.19, 10.42], [14.19, 1.19, 8.11], [9.71, 0.58, 2.76], [9.97, 0.67, 10.55], [2.32, 0.79, 0.06]], "P": [[9.86, 7.45, 6.96], [2.18, 5.59, 10.74], [3.24, 6.41, 8.9], [1.48, 13.67, 2.48], [7.47, 13.99, 8.87], [7.27, 5.35, 5.65], [3.55, 10.89, 12.87], [12.11, 6.33, 11.74], [6.98, 2.18, 6.77], [7.91, 9.8, 0.22], [10.03, 11.42, 9.18], [10.68, 8.72, 5.48]], "Se": [[0.59, 13.66, 0.41], [10.6, 4.84, 10.85], [14.44, 10.52, 13.86], [5.35, 6.37, 4.78], [8.04, 1.34, 1.24], [4.82, 2.84, 0.4], [4.06, 13.94, 5.38], [13.59, 3.04, 1.83], [12.54, 0.15, 6.66], [9.76, 2.15, 14.31], [6.58, 4.26, 7.6], [11.18, 13.37, 9.6], [6.12, 7.42, 12.72], [4.62, 10.08, 11.0], [2.59, 11.75, 2.71], [13.23, 0.85, 4.53], [13.69, 3.39, 8.89], [5.85, 1.06, 8.44], [4.11, 0.06, 13.14], [1.29, 2.54, 13.34], [11.31, 6.19, 3.09], [13.99, 4.31, 5.35], [7.62, 7.44, 6.57], [9.26, 13.7, 4.62], [6.82, 12.04, 7.91], [7.97, 8.86, 12.65], [8.89, 11.75, 14.22], [2.03, 8.21, 8.28], [11.73, 9.89, 1.81], [3.64, 12.88, 8.87], [2.48, 5.04, 7.25], [11.39, 13.89, 1.52], [2.71, 12.94, 12.13], [7.02, 13.25, 10.97], [12.86, 8.2, 5.84], [5.28, 6.83, 9.11], [6.52, 1.87, 4.75], [6.57, 6.09, 1.65], [6.02, 13.75, 2.0], [1.94, 7.49, 11.99], [13.11, 8.76, 13.2], [13.57, 4.77, 12.52], [4.15, 4.69, 11.51], [2.99, 2.84, 8.09], [5.1, 11.92, 14.25], [10.41, 2.58, 3.9], [8.82, 11.62, 3.55], [3.94, 4.65, 4.06], [11.92, 1.28, 11.87], [13.89, 10.73, 1.72], [2.73, 5.76, 0.54], [12.03, 10.64, 8.35], [11.3, 9.78, 12.04], [5.79, 10.69, 4.46], [2.69, 1.05, 2.43], [0.91, 11.6, 6.93], [0.17, 13.42, 4.22], [9.17, 1.57, 6.98], [0.31, 4.54, 3.16], [9.51, 7.97, 9.22], [10.1, 4.4, 0.34], [0.17, 14.31, 9.99], [10.71, 5.37, 6.94], [8.16, 0.48, 12.12], [13.24, 7.11, 9.87], [9.67, 2.53, 9.03], [5.78, 9.99, 0.89], [0.73, 10.79, 10.7], [8.98, 11.45, 7.14], [7.0, 5.6, 13.88], [8.83, 8.79, 1.88], [4.09, 10.03, 5.94], [1.61, 1.6, 6.71]]}}, "density": {"method": "The volume that VASP's r²SCAN+rVV10 gave after the learned potential's quench.", "known_error": "It was about 4% under the measured density in 32 chalcogenide glasses and films.", "g_per_cm3": 3.93}, "thermal_conductivity": {"method": "Calculated by the harmonic theory of Allen and Feldman, in r²SCAN+rVV10 without spin, by our plane-wave PAW DFT code. That relaxed the cell's atoms again at its volume, to 0.003 eV/Å, and found its force constants by perturbation theory, at 300 eV and Γ. They were interpolated to 4×4×4 wavevectors, with the long-ranged forces of the Born charges. A mode's diffusivity sums its couplings to the others by the heat flux, and we gave that sum's delta function a Gaussian's standard deviation of 0.41 meV, which is four spacings of the lower half of the modes. The modes have Bose–Einstein statistics, and the structure is frozen at every temperature. Anharmonicity, the long free paths of sound waves, any electrons' heat and a film's interfaces are left out.", "known_error": "It usually reads low, and it failed its check on changes. For about 35 chalcogenide glasses and films at room temperature, it gave a median of about 0.75 of the measured value, and 0.6 to 1.15 for eight in ten. Most bulk selenides read about 0.7, as did Ge₂Sb₂Te₅, the best-measured film, while one laboratory's films and two Te-rich glasses mostly read high. It followed the changes among bulk Ge–Ga–Se glasses, but among like tellurides it did worse than assuming none. Other temperatures are unchecked, and many such glasses soften or crystallise below 600 K.", "at_300_k_w_per_m_k": 0.128, "along_x_y_and_z_at_300_k_w_per_m_k": [0.107, 0.147, 0.131], "by_temperature_w_per_m_k": {"100 K": 0.117, "150 K": 0.123, "200 K": 0.126, "250 K": 0.128, "300 K": 0.128, "400 K": 0.129, "500 K": 0.13, "600 K": 0.13}}, "dielectric_response": {"method": "Perturbation theory in r²SCAN+rVV10 by our DFT code, on one shifted k-point, with the ions' part from the harmonic modes at Γ. One soft mode can dominate that part in a cell.", "known_error": "These weren't checked against measurements, and defect levels in a quenched cell's gap can inflate them. In 99 chalcogenide cells the electronic constant was a median 6% above that of a method in VASP, and the static one 9%.", "electronic_dielectric_constant": 6.73, "static_dielectric_constant": 8.63, "mean_born_charges_e": {"Ge": 2.47, "P": 1.29, "Se": -0.72}}, "run_times": ["r²SCAN+rVV10 relaxation, perturbation theory with a field and Allen–Feldman sums in our DFT code (100 atoms): 912 s on 16 vCPUs (AMD EPYC)."]}